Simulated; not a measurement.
{"formula": "Sr3Au2As4", "space_group": "C2/m", "property": "optical response and colour of a metal", "method": {"name": "r²SCAN+rVV10", "program": "dft", "known_error": "In our tests on 21 metals, its reflectance near 633 nm missed the measured one by 4 percentage points in the median, but by 19 to 28 in copper, TiN and AuAl₂, and in an earlier test by 38 in VN."}, "notes": ["The spectrum is that of independent particles, without local fields or spin–orbit coupling. The free electrons' damping isn't calculated, but taken as 0.1 eV. The transitions between bands are smeared by 0.1 eV, and their lifetimes, which would smooth peaks and dips, are left out.", "A reflectance is a flat surface's at normal incidence, and the colour is that of its mirror reflection in daylight. They and ε are means over polarisations. The film is free-standing and has that mean ε, and the sunlight is AM1.5G. The sphere is far smaller than the wavelength, and a value for a range is a mean over photon energy.", "r²SCAN+rVV10 puts the filled d bands of Au too high, so any transitions from them begin too low, in a true metal by some tenths of an eV.", "The lowest plasmon is taken as the first energy at which ε₁ rises through zero with an ε₂ under 2, or under 5 if that zero is sharp. The strongest peak of energy loss can lie far higher. Over 8 eV ε₁ often grazes zero, so the plasmon can be many eV wide, and another zero could have counted. Its energy hasn't been tested against measurement."], "values": {"unscreened_plasma_energy_of_free_electrons_eV": 1.91, "least_unscreened_plasma_energy_over_polarisations_eV": 0.47, "polarisation_of_plasmon_and_onset": "in the direction in which the crystal conducts best", "lowest_plasmon_eV": 13.01, "interband_onset_eV": null, "reflectance_percent": {"450 nm": 42, "550 nm": 41, "633 nm": 44, "650 nm": 43}, "permittivity_at_633_nm": {"ε1": 8.9, "ε2": 14}, "interband_ε2": {"0.5 eV": 47, "0.75 eV": 23, "1 eV": 14, "1.25 eV": 9.3, "1.5 eV": 7.8, "2 eV": 14, "3 eV": 11, "5 eV": 5.8}, "colour_CIELAB": {"L*": 71, "a*": 3, "b*": 0, "C*": 3}, "sunlight_absorbed_by_an_opaque_piece_percent": 57, "daylight_through_a_10_nm_film_percent": 34, "width_of_hyperbolic_range_eV": 0.29, "absorption_of_a_small_sphere_in_water_um2_per_um3": {"400 to 700 nm": 14, "700 to 1350 nm": 5.8}, "mean_interband_ε2_from_800_to_2500_nm": 18}, "structure": {"cell": {"a": 11.587, "b": 4.455, "c": 8.962, "beta": 103.46}, "sites": [["Sr", "2a", 0, 0, 0], ["Sr", "4i", 0.3502, 0, 0.343], ["Au", "4i", 0.37, 0, 0.7302], ["As", "4i", 0.0735, 0, 0.3689], ["As", "4i", 0.2926, 0, 0.9729]], "relaxed_in": "r²SCAN+rVV10", "starting_structure": "a calculated one from the Alexandria database"}, "ground_state": {"method": "r²SCAN+rVV10", "program": "dft", "energy_above_hull_meV_per_atom": 79, "magnetic_order": "none"}, "notes_on_the_results": {"notes": ["The free electrons' plasma energy is 1.91 eV (2.6 along b, 2.0 at 30° from c and 0.5 at 44° from a). The plasmon is given for light polarised in the direction in which the crystal conducts best. That polarisation's ε₁ first rises through zero at 0.26 eV, but with an ε₂ of 157 that is too damped to count as a plasmon. The lowest zero that is sharp, or has little loss, is the plasmon at 13.01 eV.", "Up to 8 eV, the mean ε₂ of the transitions between bands has a local peak of 14 at 2.6 eV. For light polarised in the direction in which the crystal conducts best, the ε₂ of the transitions between bands is already over 1 at 0.3 eV, the lowest energy that is looked at, so no onset is given. A clear window, in which it stays under 1 just above the plasmon, is looked for only where the plasmon lies under 5 eV.", "At 633 nm, depending on the polarisation, the reflectance runs from 37 to 47%, a contrast of 10 points.", "Between 0.5 and 5 eV, a small sphere of it in water absorbs with its most prominent peak at 1.34 eV, where its cross-section for each volume is 7.6 μm² per μm³ and ε is −1.0 + 9.3i for the polarisation that absorbs most. By 5 eV that cross-section has risen further, to 66. The sphere's plasmon needs ε₁ near −3.5 and a small ε₂.", "From 0.76 eV to 1.05 eV the crystal is hyperbolic: ε₁ is negative for one polarisation and positive for another, and in both larger in size than ε₂. The loss matters least at 0.88 eV, where ε is −28 + 23i along b and 9.9 + 0.82i at 41° from a. Its lower end is set by the negative ε₁, and just beyond it ε is −44 + 45i along b. Its upper end is set by the negative ε₁, and just beyond it ε is −14 + 14i along b."]}, "run_times": {"this_property": ["r²SCAN+rVV10 single point with independent-particle optics (9 atoms, 288 k-points, 144-point k-mesh for the optics, 143 bands, k·p interpolation between the k-points): 51 s on 16 vCPUs (AMD EPYC)."]}}